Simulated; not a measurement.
{"formula": "Ir", "space_group": "Fm-3m", "property": "relaxed structure and ground state", "method": {"name": "r²SCAN", "program": "dft", "spin_orbit_shift_from": {"band gap": "r²SCAN+SOC"}, "in_general": "The crystal is relaxed with density functional theory in a plane-wave PAW code, using r²SCAN, a meta-GGA functional, with spin. DFT starts from a learned potential's guess (PET-MAD or PET-OMat) where that lies near the starting structure, and from the starting structure too where the guess goes far. A few collinear magnetic orders are tried wherever a moment survives, and the relaxation keeps the starting symmetry unless such an order lowers it. All this is at 0 K, for perfectly ordered crystals, without zero-point energy, spin–orbit coupling, a Hubbard U or long-range dispersion forces."}, "values": {"volume_Å3_per_atom": 14.2, "density_g_per_cm3": 22.47, "formation_energy_eV_per_atom": 0.0, "cohesive_energy_eV_per_atom": 7.12, "band_gap_eV": 0.0, "formation_energy_with_spin_orbit_eV_per_atom": 0.0, "band_gap_with_spin_orbit_eV": 0.0, "magnetic_order": "none"}, "structure": {"cell": {"a": 3.844}, "sites": [["Ir", "4a", 0, 0, 0]], "relaxed_in": "r²SCAN", "starting_structure": "a measured one from the Crystallography Open Database", "before_relaxation": {"space_group": "Fm-3m", "cell": {"a": 3.839}, "sites": [["Ir", "4a", 0, 0, 0]]}}, "measured": ["Measured at an unlisted temperature: a = 3.839 Å (Wyckoff, Crystal Structures, volume 1, 1963; COD 9008470). The relaxed volume is 0.4% larger."], "notes_on_the_results": {"notes": ["Relaxed Ir: space group Fm-3m, 1 atom in the primitive cell, 14.20 Å³ per atom, 22.47 g/cm³", "Neighbours: Ir has 12 Ir at 2.72 Å [cuboctahedron].", "Formation energy: 0.000 eV per atom, from fcc Ir (space group Fm-3m).", "Magnetism: no moments. No lower state came from starting with parallel or opposed spins.", "Band gap (r²SCAN): none, so it is a metal. The density of states at the Fermi level, averaged over about 0.1 eV, is 0.87 per eV per atom.", "In r²SCAN it is a metal with spin–orbit coupling and without it. The coupling raises the density of states at the Fermi level by 0.01 per eV per atom, to 0.88.", "In r²SCAN the coupling hardly changes the formation energy."]}, "run_times": {"this_calculation": ["r²SCAN single point, 5 runs: from 1 s (1 atom, 16×16×16 k-mesh, light settings) to 9 s (2 atoms, 2,048 k-points, spin-polarised, light settings) on 4 vCPUs (AMD EPYC), summing to 20 s.", "r²SCAN relaxation, 2 runs (1 atom): 4 s (18×18×18 k-mesh, 5 steps) and 6 s (24×24×24 k-mesh, 4 steps) on 4 vCPUs (AMD EPYC).", "r²SCAN single point with band energies (1 atom, 14×14×14 k-mesh, bands at 413 k-points): 2 s on 4 vCPUs (AMD EPYC).", "r²SCAN single point with density of states (1 atom, 21×21×21 k-mesh): 2 s on 4 vCPUs (AMD EPYC).", "r²SCAN+SOC single point with density of states (1 atom, 21×21×21 k-mesh): 8 s on 4 vCPUs (AMD EPYC).", "Together these used 2.8 vCPU-minutes."]}}